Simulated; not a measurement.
{"formula": "ScMg14Zr", "space_group": "P4/mmm", "property": "orbital make-up of the electronic states", "method": {"name": "r²SCAN, with Löwdin's projections of the states", "program": "our DFT code", "known_error": "In our tests on 61 crystals, our DFT code and VASP agreed within 0.05 eV on a centre and 1 point on a share nine times in ten, but another choice of orbitals often changes a share by 10 to 60% of itself, and typically moves a centre by 0.1 eV, or by 0.3 for an early metal's d and 0.7 for a metal's p."}, "notes": ["Our DFT code projects the states on free atoms' orbitals, made orthogonal by Löwdin's method, and our own script averages over energy, so counts and shares are approximate.", "A shell's centre is the mean energy of the middle 80% of its filled states, over all its element's atoms, and its marks are the means around their 10% and 90% points. Its count includes its share of the bonds, so a formally empty shell has one too.", "Energies are from the Fermi level, and states are counted down to −17 eV. A shell may have gaps between its marks, so its centre is a mean and needn't be a level. Weight in a distant band can pull a mark far out, and the centre too.", "Densities of states are of both spins, and are converged to about 5%, except beside narrow peaks and in dips. Those at the Fermi level are averaged over about 0.1 eV, so beside a steep edge they take in its tail.", "The d shell of Sc is wide enough to take in part of the neighbours' states, so its weight in the filled states and at the Fermi level can be too high."], "caution": "Some of these results are doubtful; see the notes after them.", "structure": {"cell": {"a": 6.825, "c": 7.68}, "sites": [["Sc", "1a", 0, 0, 0], ["Mg", "1b", 0, 0, 0.5], ["Mg", "1d", 0.5, 0.5, 0.5], ["Mg", "2e", 0, 0.5, 0.5], ["Mg", "2f", 0, 0.5, 0], ["Mg", "8r", 0.2522, 0.2522, 0.2528], ["Zr", "1c", 0.5, 0.5, 0]], "relaxed_in": "r²SCAN", "starting_structure": "a calculated one from the Alexandria database"}, "values": {"filled_shells": {"Sc 3d": {"electrons_per_atom": 2.4, "centre_eV": -0.93, "lower_mark_eV": -2.7, "upper_mark_eV": -0.1}, "Zr 4d": {"electrons_per_atom": 4.1, "centre_eV": -1.14, "lower_mark_eV": -2.9, "upper_mark_eV": -0.2}}, "states_at_the_fermi_level_per_eV_per_atom": 0.54, "mean_states_per_eV_per_atom_in_ranges_from_the_fermi_level": {"−1.5 to 0 eV": 0.52, "−0.3 to 0 eV": 0.51, "0 to 0.3 eV": 0.53, "0 to 1.5 eV": 0.56}, "shares_at_the_fermi_level_percent": {"Zr 4d": 28, "Sc 3d": 20, "the rest": 52}, "states_at_the_fermi_level_per_eV_per_atom_of_its_element": {"Sc 3d": 1.72, "Zr 4d": 2.44}}, "ground_state": {"method": "r²SCAN", "program": "our DFT code", "energy_above_hull_meV_per_atom": 31, "magnetic_order": "none", "kind_of_order_is_decided_in_this_method": false}, "notes_on_the_results": {"notes": ["Within 1.5 eV of the Fermi level the density of states, per eV and atom and averaged over about 0.1 eV, is highest (0.69) at +1.25 eV. Within 1.5 eV of the Fermi level it is lowest (0.38) at +0.40 eV.", "The rest of the states lies in shells that aren't named, such as most elements' outer s, or in no orbital, as between the atoms. At the Fermi level it is so large that the named shells are a poor description. Most metals' empty p shells aren't projected on, so their neighbours' counts and shares take in part of that weight."]}, "run_times": {"this_property": ["Our DFT code, r²SCAN single point with density of states (16 atoms, 5×5×5 k-mesh, 900-point k-mesh for the density of states): 20 s on 16 vCPUs (AMD EPYC)."]}}